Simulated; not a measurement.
{"formula": "Ba3SrS4", "space_group": "P4/mmm", "property": "surface energy and band edges", "of": {"face": "(1 1 0)", "termination": "Ba3SrS4, with Ba3SrS4 at 3.16 Å beneath it as cut"}, "method": {"name": "r²SCAN+rVV10 on a slab, with HSE06 for the band edges that are marked so", "program": "dft", "known_error": "In our tests on ten faces, ionisation energies were on average 0.4 eV off in HSE06 and 0.8 in r²SCAN, and up to 1.1 and 1.7 too low (MgO), and seven faces' affinities 0.3 and 0.4 eV off on average, and up to 0.9 and 1.2; the surface energy is untested."}, "notes": ["The band edges are the crystal's own, and leave out the face's states in the gap.", "The cut breaks 7.5 Ba–S (3.16 Å) and 2.5 Sr–S (3.16 Å) bonds per nm², for the two new faces together.", "The slab is bare and stoichiometric. A learned potential (PET-OMat) chose its cut and starting positions, from which r²SCAN+rVV10 relaxed it, with its middle held. A reconstruction may have been missed.", "The remaining notes are on the crystal's structure and ground state.", "The gap in r²SCAN+rVV10 is typically 20 to 30% too narrow, by our tests."], "structure": {"cell": {"a": 4.464, "c": 12.599}, "sites": [["Ba", "1a", 0, 0, 0], ["Ba", "2h", 0.5, 0.5, 0.254], ["Sr", "1b", 0, 0, 0.5], ["S", "1c", 0.5, 0.5, 0], ["S", "1d", 0.5, 0.5, 0.5], ["S", "2g", 0, 0, 0.2575]], "relaxed_in": "r²SCAN+rVV10", "starting_structure": "a calculated one from the Open Quantum Materials Database", "slab": {"atoms": 48, "thickness_A": 18.9, "surface_cell": {"a": 6.31, "b": 12.6, "gamma": 90.0}}}, "values": {"surface_energy_J_per_m2": 0.46, "ionisation_energy_eV": 4.65, "electron_affinity_eV": 2.14, "ionisation_energy_hse06_eV": 4.99, "electron_affinity_hse06_eV": 1.86, "gap_at_face_eV": 2.32, "filled_surface_states_above_valence_top_eV": 0.19, "tensile_surface_stress_averaged_over_directions_N_per_m": 0.8, "outer_atoms_move_out_from_slab_middle_A": {"Ba": 0.01, "Sr": -0.3, "S": {"least": -0.25, "greatest": 0.01}}}, "ground_state": {"method": "r²SCAN+rVV10", "program": "dft", "energy_above_hull_meV_per_atom": 20, "magnetic_order": "none"}, "run_times": {"this_property": ["The learned potential PET-OMat, first guess at the structure, which DFT may not use (8 atoms): 10 s on 4 vCPUs (AMD EPYC).", "The learned potential PET-OMat, screening and relaxations of candidate slabs, 3 runs (at most 128 atoms): from 23 s (1 face) to 1.9 min (14 faces) on 16 vCPUs, summing to 3.0 min.", "r²SCAN+rVV10 single point, 14 runs: from 5 s (8 atoms, 9 k-points, cell with vacuum) to 60 s (32 atoms, 2 k-points, cell with vacuum) on 4 vCPUs, summing to 4.5 min.", "r²SCAN+rVV10 single point, 8 runs (cell with vacuum): from 19 s (32 atoms, 8 k-points) to 89 s (96 atoms, 4 k-points) on 16 vCPUs, summing to 6.3 min.", "r²SCAN+rVV10 relaxation in a fixed cell, 2 runs (8 atoms, 16 k-points, cell with vacuum): 23 s (4 steps) and 25 s (5 steps) on 4 vCPUs (Intel Xeon).", "r²SCAN+rVV10 relaxation in a fixed cell, 8 runs (cell with vacuum): from 10 s (16 atoms, 16 k-points, 4 steps) to 1.8 min (96 atoms, 3 k-points, 5 steps) on 16 vCPUs, summing to 5.3 min.", "r²SCAN+rVV10 single point with band energies, 5 runs (cell with vacuum): from 14 s (16 atoms, 25 k-points, bands at 23 k-points) to 4.8 min (96 atoms, 4 k-points, bands at 10 k-points) on 16 vCPUs (Intel Xeon), summing to 9.0 min.", "r²SCAN+rVV10 single point with band energies (8 atoms, 36 k-points, bands at 1 k-point): 9 s on 4 vCPUs (Intel Xeon).", "HSE06 single point with band energies (8 atoms, 36 k-points, bands at 1 k-point): 10 s on 16 vCPUs (Intel Xeon).", "HSE06 single point, 5 runs (cell with vacuum): from 7 s (8 atoms, 9 k-points) to 3.7 min (64 atoms, 2 k-points) on 16 vCPUs, summing to 5.8 min.", "Together these used 8.3 vCPU-hours.", "These runs were for 5 cuts of its faces together."]}}